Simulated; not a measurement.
{"formula": "TiCoBi", "space_group": "F-43m", "property": "Seebeck coefficient against doping and temperature", "of": {"carriers": "electrons"}, "method": {"name": "Boltzmann equation at a constant relaxation time, on r²SCAN's bands with spin–orbit coupling", "program": "The DFT code and BoltzTraP2 26.3.1", "known_error": "In our tests on 18 doped crystals with gaps under 1 eV in r²SCAN, it missed 76 measured coefficients by 24 μV/K in the median, and nine in ten by under 100."}, "notes": ["BoltzTraP2 interpolated the bands from 128 k-points that symmetry leaves distinct, and misses further points near the edges by about 2 meV.", "In an intermetallic compound of a transition metal, HSE06 can make the gap far too wide.", "Each mass is that of one parabolic band with as many electrons and the same conductivity or Seebeck coefficient. Those are of the electrons alone, and count the undoped crystal's own among them.", "While one sign of carrier conducts, the coefficient depends on how the relaxation time changes with energy, and not on its length. The second set of values has scattering in proportion to the density of states, which in doped crystals missed measurements by more, nearly always falling short, and sometimes had the wrong sign.", "Doping only moves the Fermi level in the static crystal's bands, which is crude at 10²¹ per cm³. Phonon drag and polarons are left out, and whether the crystal can be so doped or so heated isn't calculated.", "The remaining notes are on the crystal's structure and ground state.", "r²SCAN puts the magnetic metals Cr, Fe and Co too low in energy beside many of their compounds, so one that has been made can seem unstable, most of all where that element is among its competing phases."], "caution": "Some of these results are doubtful; see the notes after them.", "values": {"net_doping_per_cm3": [1e+18, 1e+19, 1e+20, 1e+21], "seebeck_coefficient_microvolt_per_K": {"300 K": [-694, -496, -299, -119], "600 K": [-771, -577, -380, -189], "900 K": [-68, -548, -425, -231]}, "seebeck_coefficient_with_scattering_by_density_of_states_microvolt_per_K": {"300 K": [-659, -461, -264, -89], "600 K": [-726, -535, -338, -148], "900 K": [-51, -501, -378, -184]}, "conductivity_over_relaxation_time_1e18_per_ohm_m_s": {"300 K": [0.013, 0.13, 1.3, 14], "600 K": [0.013, 0.13, 1.3, 14], "900 K": [0.061, 0.14, 1.3, 13]}, "undoped_seebeck_coefficient_microvolt_per_K": {"600 K": 162, "900 K": 96}, "undoped_seebeck_coefficient_with_scattering_by_density_of_states_microvolt_per_K": {"600 K": 323, "900 K": 92}, "undoped_conductivity_over_relaxation_time_1e18_per_ohm_m_s": {"600 K": 0.0013, "900 K": 0.061}, "undoped_carriers_of_each_sign_per_cm3": {"600 K": 4.1e+16, "900 K": 2.1e+18}, "fermi_level_above_the_conduction_band_bottom_eV": {"300 K": [-0.15, -0.09, -0.02, 0.07], "600 K": [-0.34, -0.22, -0.1, 0.04], "900 K": [-0.48, -0.38, -0.2, 0.0]}, "conductivity_mass_in_electron_masses": {"300 K": [2.2, 2.2, 2.2, 2.1], "600 K": [2.1, 2.1, 2.1, 2.1], "900 K": [2.2, 2.2, 2.2, 2.2]}, "seebeck_mass_in_electron_masses": {"300 K": [4.7, 4.7, 4.7, 4.4], "600 K": [4.5, 4.5, 4.4, 4.4], "900 K": [4.2, 4.2, 4.2, 4.2]}, "highest_power_factor_over_relaxation_time_1e10_W_per_m_K2_s": {"300 K": 19, "600 K": 49, "900 K": 69}, "doping_at_that_power_factor_per_cm3": {"300 K": 8e+20, "600 K": 1e+21, "900 K": 1e+21}, "seebeck_coefficient_at_that_power_factor_microvolt_per_K": {"300 K": -131, "600 K": -189, "900 K": -231}, "gap_of_these_bands_eV": 0.98}, "structure": {"cell": {"a": 5.987}, "sites": [["Ti", "4a", 0, 0, 0], ["Co", "4c", 0.25, 0.25, 0.25], ["Bi", "4b", 0.5, 0.5, 0.5]], "relaxed_in": "r²SCAN", "starting_structure": "a calculated one, made by putting other elements into a structure from the Materials Project or the Crystallography Open Database and relaxing it with the learned potential PET-OMat"}, "ground_state": {"method": "r²SCAN", "program": "dft", "energy_above_hull_meV_per_atom": 1, "magnetic_order": "none"}, "notes_on_the_results": {"notes": ["The undoped crystal's own electrons and holes change the coefficient by 10 μV/K or more up to 10¹⁹ per cm³ at 900 K, and the second set's often at heavier doping and lower temperature too. Those values hang on the gap, and on giving electrons and holes the same relaxation time. HSE06 gives these bands a gap of 1.10 eV.", "The bands have a gap of 0.98 eV, against a gap of 1.01 eV without spin–orbit coupling.", "Within 0.3 eV of their bottom, the conduction bands have minima at X (3 valleys). Valleys with a barrier of under 15 meV between them count as one.", "The undoped values hang on the gap, and the coefficient above all on the assumption that electrons and holes have the same relaxation time. At 600 K they hold only for a perfect crystal, since a real one's defects can outnumber so few carriers. At 300 K the gap is too wide for the sums to give them.", "The highest power factor is sought among the dopings of 10¹⁷ to 10²¹ per cm³ that give the coefficient the carriers' own sign, and leave the Fermi level within 0.5 eV of the gap. At 600 and 900 K it is still rising at one of those limits.", "The remaining notes are on the crystal's structure and ground state.", "Spin–orbit coupling narrows the gap in r²SCAN little, if at all. In our tests on such compounds of Pb, Bi or Po, that gap was typically 20 to 30% narrower than HSE06's, which may itself be too wide."]}, "run_times": {"this_property": ["r²SCAN+SOC single point with band energies, 3 runs (3 atoms, 6×6×6 k-mesh): from 16 s (bands at 21 k-points) to 36 s (bands at 112 k-points) on 4 vCPUs (Intel Xeon), summing to 70 s.", "BoltzTraP2, band interpolation and Boltzmann transport (3 atoms, 14 bands, 128 irreducible k-points): 17 s on 4 vCPUs (AMD EPYC).", "BoltzTraP2, band interpolation and search for valleys (3 atoms, 14 bands, 128 irreducible k-points): 6 s on 4 vCPUs (AMD EPYC).", "Together these used 6.2 vCPU-minutes."]}}